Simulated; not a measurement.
{"formula": "Na3SrEu2Bi3", "space_group": "Amm2", "property": "relaxed structure and formation energy", "method": {"name": "r²SCAN+rVV10", "program": "our DFT code"}, "notes": ["A learned potential took the relaxation's first steps, and DFT finished it. No distortion of lower symmetry was looked for, except any that an order of spins or orbitals brings, so the crystal may be unstable against one.", "The values with spin–orbit coupling rest on a further run, with no atom moved and the spins started along c. All the others leave it out. In our tests on six compounds, our DFT code and VASP differed by 0.01 eV per atom on average in the coupling's effect on the formation energy.", "The hull is built from a list of measured and predicted phases of these elements, in the same method. Most of those were relaxed by a learned potential and then loosely by DFT, which in a few left the potential's cell as it was.", "Without spin–orbit coupling, which lowers free atoms of Tl, Pb, Bi and Po, the cohesive energy is too high.", "A label such as Na1 counts that element's sites, in the structure's order.", "Our list of phases has no other structure of this formula, so none was compared.", "r²SCAN can make the volume of a compound of divalent Eu 5% too small.", "Its gap is called direct or indirect in the zone of the magnetic cell, which is twice as large as the crystal's primitive cell and folds its bands. r²SCAN puts europium's filled 4f states too high, so the real gap may be much wider than r²SCAN's.", "Its two gaps alone don't show whether spin–orbit coupling has inverted the bands.", "With spin–orbit coupling a gap in r²SCAN+rVV10 is usually too narrow, unless the bands are inverted, so it needn't be nearer the real one than the gap without.", "r²SCAN+rVV10 can choose the wrong magnetic order, or give one to a crystal that really has none."], "structure": {"cell": {"a": 4.893, "b": 14.349, "c": 8.219}, "sites": [["Na", "2a", 0, 0, 0], ["Na", "4d", 0, 0.1205, 0.3627], ["Sr", "2b", 0.5, 0, 0.6634], ["Eu", "4e", 0.5, 0.2091, 0.0348], ["Bi", "2b", 0.5, 0, 0.238], ["Bi", "4d", 0, 0.1687, 0.7439]], "relaxed_in": "r²SCAN+rVV10", "before_relaxation": {"source": "a calculated one from the Open Quantum Materials Database", "space_group": "Amm2", "cell": {"a": 4.878, "b": 14.336, "c": 8.228}, "sites": [["Na", "2a", 0, 0, 0], ["Na", "4d", 0, 0.1214, 0.3642], ["Sr", "2b", 0.5, 0, 0.6646], ["Eu", "4e", 0.5, 0.2093, 0.0346], ["Bi", "2b", 0.5, 0, 0.2377], ["Bi", "4d", 0, 0.1696, 0.7448]]}}, "values": {"formation_energy_eV_per_atom": -0.879, "energy_above_hull_meV_per_atom": 2, "cohesive_energy_eV_per_atom": 2.85, "band_gap_eV": 0.2, "gap_is_direct": true, "least_direct_gap_eV": 0.2, "density_g_per_cm3": 6.26, "volume_Å3_per_atom": 32.06, "magnetic_order": "antiferromagnetic", "kind_of_order_is_decided_in_this_method": true, "net_moment_μB_per_formula_unit": 0.0, "formation_energy_with_spin_orbit_eV_per_atom": -0.86, "band_gap_with_spin_orbit_eV": 0.07, "dimensions_of_bonding": 3, "is_polar": true, "nearest_neighbours_Å": {"Na–Bi": 3.13, "Eu–Bi": 3.43, "Sr–Bi": 3.5}, "neighbours": {"Na1": "4 Bi (2 at 3.13 and 2 at 3.21 Å), 2 Na at 3.45 Å, 2 Sr at 3.69 Å and 4 Eu at 3.88 Å", "Na2": "4 Bi (2 at 3.17, 1 at 3.18 and 1 at 3.21 Å), 2 Na at 3.45 and 3.46 Å, 4 Eu (2 at 3.74 and 2 at 3.86 Å) and 2 Sr at 3.88 Å", "Sr": "5 Bi at 3.50 Å, 6 Na (2 at 3.69 and 4 at 3.88 Å) and 4 Eu (2 at 4.28 and 2 at 4.31 Å)", "Eu": "5 Bi (1 at 3.43 and 4 at 3.47 Å), 6 Na (2 at 3.74, 2 at 3.86 and 2 at 3.88 Å), 2 Eu at 4.27 Å and 2 Sr at 4.28 and 4.31 Å", "Bi1": "6 Na (2 at 3.13 and 4 at 3.17 Å), 2 Eu at 3.43 Å and 1 Sr at 3.50 Å", "Bi2": "3 Na (1 at 3.18 and 2 at 3.21 Å), 4 Eu at 3.47 Å and 2 Sr at 3.50 Å"}, "lowest_mixture_of_other_formulas": [{"formula": "NaEuBi", "space_group": "P-62m", "share_of_atoms": 0.667, "formation_energy_eV_per_atom": -0.862, "structure_is_by_analogy": true}, {"formula": "NaSrBi", "space_group": "P-62m", "share_of_atoms": 0.333, "formation_energy_eV_per_atom": -0.919, "structure_is_by_analogy": true}], "energy_above_that_mixture_meV_per_atom": 2}, "notes_on_the_results": {"notes": ["The formation energy is relative to bcc Na, fcc Sr (ferromagnetic in r²SCAN+rVV10, unlike the real metal; the moments lower that metal by about 8 meV per Sr atom), distorted bcc Eu (antiferromagnetic in r²SCAN+rVV10) and rhombohedral Bi."], "on_the_method": {"known_error": "On compounds with a large volume per atom in our tests, it missed measured formation enthalpies by 0.06 eV per atom and volumes by 1.7% on average. Its competing phases and elements may have used any of our builds. Put on one zero, their energies agreed within 0.13 meV per atom in nine of ten, but about one magnetic run in fifty ended in another state."}}, "run_times": {"relaxation_and_ground_state": ["The learned potential PET-OMat, first guess at the structure, which DFT may not use (9 atoms): 9 s on 4 vCPUs (AMD EPYC).", "Our DFT code, r²SCAN+rVV10 single point, 3 runs (9 atoms, spin-polarised): from 27 s (45 k-points) to 58 s (120 k-points, light settings) on 4 vCPUs, summing to 2.1 min.", "Our DFT code, r²SCAN+rVV10 single point, 17 runs (spin-polarised): from 10 s (9 atoms, 128 k-points, light settings) to 98 s (18 atoms, 160 k-points) on 16 vCPUs, summing to 8.5 min.", "Our DFT code, r²SCAN+rVV10 relaxation (9 atoms, 144 k-points, spin-polarised, 4 steps): 16 s on 16 vCPUs (AMD EPYC).", "Our DFT code, r²SCAN+rVV10 single point with band energies, 3 runs (18 atoms, spin-polarised): from 13 s (3×3×3 k-mesh, bands at 9 k-points) to 2.1 min (160 k-points, bands at 67 k-points) on 16 vCPUs, summing to 2.8 min.", "Our DFT code, r²SCAN+rVV10+SOC single point with band energies, 2 runs (18 atoms, 3×3×3 k-mesh): 50 s (with a search for the band edges over many further k-points) and 62 s (bands at 9 k-points) on 16 vCPUs (Intel Xeon).", "Together these used 3.7 vCPU-hours."]}}